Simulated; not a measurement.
{"formula": "BaGa2Te4", "space_group": "I422", "property": "relaxed structure and formation energy", "method": {"name": "r²SCAN+rVV10", "program": "dft", "known_error": "On compounds with a large volume per atom in our tests, it missed measured formation enthalpies by 0.06 eV per atom and volumes by 1.7% on average. Its competing phases and elements may have used any of our builds. Put on one zero, their energies agreed within 0.13 meV per atom in nine of ten, but about one magnetic run in fifty ended in another state."}, "notes": ["A learned potential took the relaxation's first steps, and DFT finished it. No distortion of lower symmetry was looked for, except any that an order of spins or orbitals brings, so the crystal may be unstable against one.", "The values with spin–orbit coupling rest on a further run, with no atom moved. All the others leave it out.", "The hull is built from a list of measured and predicted phases of these elements, in the same method. Most of those were relaxed by a learned potential and then loosely by DFT, which in a few left the potential's cell as it was.", "The formation energy is relative to bcc Ba, α-Ga and trigonal Te.", "The relaxed crystal is itself among the listed phases, one from the Materials Project.", "Without spin–orbit coupling, a narrow gap in r²SCAN+rVV10 of a compound of Sb, Te, Hg or Tl can be too wide as well as too narrow.", "With spin–orbit coupling a gap in r²SCAN+rVV10 is usually too narrow, so it needn't be nearer the real one than the gap without."], "values": {"formation_energy_eV_per_atom": -0.925, "energy_above_hull_meV_per_atom": 7, "cohesive_energy_eV_per_atom": 3.54, "band_gap_eV": 0.76, "gap_is_direct": false, "least_direct_gap_eV": 1.05, "density_g_per_cm3": 5.37, "volume_Å3_per_atom": 34.75, "magnetic_order": "none", "formation_energy_with_spin_orbit_eV_per_atom": -0.918, "band_gap_with_spin_orbit_eV": 0.53, "least_direct_gap_with_spin_orbit_eV": 1.05, "dimensions_of_bonding": 3, "is_polar": false, "nearest_neighbours_Å": {"Ga–Te": 2.64, "Ba–Te": 3.58}, "neighbours": {"Ba": "8 Te at 3.58 Å", "Ga": "4 Te at 2.64 Å [GaTe₄ tetrahedron, angles 101 to 114°]", "Te": "2 Ga at 2.64 Å (79° apart) and 2 Ba at 3.58 Å"}, "shortest_distances_of_other_pairs_Å": {"Ga–Ga": 3.36}, "lowest_mixture_of_other_formulas": [{"formula": "BaGa4Te7", "space_group": "Pmn2_1", "share_of_atoms": 0.857, "formation_energy_eV_per_atom": -0.679, "structure_is_by_analogy": true}, {"formula": "BaTe", "space_group": "Fm-3m", "share_of_atoms": 0.143, "formation_energy_eV_per_atom": -2.114, "structure_is_from": "the Materials Project"}], "energy_above_that_mixture_meV_per_atom": -41}, "structure": {"cell": {"a": 8.509, "c": 6.719}, "sites": [["Ba", "2a", 0, 0, 0], ["Ga", "4c", 0, 0.5, 0], ["Te", "8j", 0.1691, 0.6691, 0.25]], "relaxed_in": "r²SCAN+rVV10", "before_relaxation": {"source": "a calculated one from the Materials Project", "space_group": "I422", "cell": {"a": 8.634, "c": 6.778}, "sites": [["Ba", "2a", 0, 0, 0], ["Ga", "4c", 0, 0.5, 0], ["Te", "8j", 0.1663, 0.6663, 0.25]]}}, "notes_on_the_results": {"notes": ["Through its 8 Te, Ba shares edges with 4 Ga, and corners with 8 Ba and 8 Ga. Through its 4 Te, Ga shares edges with 2 Ba and 2 Ga, and corners with 4 Ba.", "The crystal lies 7 meV per atom above another structure of this formula, one built by analogy with a form of BaAl₂Te₄, in space group P4/nbm. That structure has a formation energy of −0.932 eV per atom and 34.7 Å³ per atom, and is listed with 14 atoms in its primitive cell. On its own mesh of k-points, that structure's gap is 0.8 eV in r²SCAN+rVV10 (a full calculation, which looks between those k-points, may find it up to 1 eV narrower, or closed).", "No moments survive from a start with parallel spins.", "The band gap is indirect, from Γ to the zone-boundary point k = (1, 0, 0). The least direct gap lies at the zone-boundary point k = (1, 0, 0). Here k is in the reciprocal axes of the conventional cell."]}, "run_times": {"relaxation_and_ground_state": ["r²SCAN+rVV10 single point, 3 runs (7 atoms): from 8 s (45 k-points) to 14 s (45 k-points, spin-polarised) on 4 vCPUs, summing to 32 s.", "r²SCAN+rVV10 relaxation (7 atoms, 45 k-points, 6 steps): 29 s on 4 vCPUs (Intel Xeon Platinum 8175M).", "r²SCAN+rVV10 single point with band energies, 2 runs (7 atoms, 96 k-points): 12 s (bands at 14 k-points) and 36 s (bands at 59 k-points) on 4 vCPUs (Intel Xeon).", "r²SCAN+rVV10+SOC single point with band energies, 2 runs (7 atoms, 45 k-points): 26 s (bands at 9 k-points) and 59 s (with a search for the band edges over many further k-points) on 4 vCPUs (Intel Xeon).", "Together these used 13 vCPU-minutes."]}}